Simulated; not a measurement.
{"formula": "Rb2CuCdF6", "space_group": "P4/mmm", "property": "magnetic ground state among collinear orders", "method": {"name": "r²SCAN", "program": "dft", "known_error": "On insulators without a U in our tests, it told rightly whether a magnet has a net moment or is an antiferromagnet in 124 of 135, missed measured ordered moments by 0.4 μB on average, and gave an order to 9 of 22 that really have none. Its competing phases and elements may have used any of our builds. Put on one zero, their energies agreed within 0.13 meV per atom in nine of ten, but about one magnetic run in fifty ended in another state."}, "notes": ["The moments are spins alone, and a site's is that within a sphere whose radius is about 0.4 of its atom's shortest bond.", "A label such as F3 counts that element's sites, in the structure's order."], "caution": "Some of these results are doubtful; see the notes after them.", "structure": {"cell": {"a": 5.884, "c": 4.432}, "sites": [["Rb", "2e", 0, 0.5, 0.5], ["Cu", "1a", 0, 0, 0], ["Cd", "1c", 0.5, 0.5, 0], ["F", "1b", 0, 0, 0.5], ["F", "1d", 0.5, 0.5, 0.5], ["F", "4j", 0.2345, 0.2345, 0]], "relaxed_in": "r²SCAN", "starting_structure": "a calculated one, made by putting other elements into a structure from the Materials Project or the Crystallography Open Database and relaxing it with the learned potential PET-OMat"}, "values": {"magnetic_order": "antiferromagnetic", "kind_of_order_is_decided_in_this_method": true, "net_moment_μB_per_formula_unit": 0.0, "site_moments_μB": {"Cu": [0.79, -0.79], "F3": [0.04, -0.04]}, "list_of_orders": [{"order": "the ground state's order (spins opposed in all of the Cu–Cu pairs at 4.43 Å and all at 5.88 Å)", "energy_meV_per_magnetic_atom": -7.2}, {"order": "spins opposed in none of the Cu–Cu pairs at 4.43 Å and all at 5.88 Å", "energy_meV_per_magnetic_atom": -7.1}, {"order": "spins opposed in all of the Cu–Cu pairs at 4.43 Å and half at 5.88 Å", "energy_meV_per_magnetic_atom": -3.8}, {"order": "spins opposed in none of the Cu–Cu pairs at 4.43 Å and half at 5.88 Å", "energy_meV_per_magnetic_atom": -3.5}, {"order": "parallel spins", "energy_meV_per_magnetic_atom": 0}]}, "ground_state": {"method": "r²SCAN", "program": "dft", "energy_above_hull_meV_per_atom": 25}, "notes_on_the_results": {"notes": ["By their coarse meshes of k-points, the list's energies can be several meV off.", "Spins are opposed in all of the Cu–Cu pairs at 4.43 Å and in all at 5.88 Å. The spins form alternating (111) layers, 3.0 Å apart. The pairs that F bridges at over 140° are Cu–F–Cu at 4.43 Å (180°), all opposed.", "This is the lowest state found from seven collinear starts. The list's distances and energies, per Cu, are from rougher runs with fewer k-points, on the structure relaxed from parallel spins. With the full k-points, and relaxed only where that promised a gain, this state lies 7.4 meV per Cu below parallel spins. Relaxing this order promised next to no gain, so its structure is the one to which the parallel start relaxed. The list leaves out further states, from −0.4 up. In the list, the state at 0 is a metal.", "Without a U, the gap in r²SCAN of a compound with moments on an open d shell can be several times too narrow."]}}